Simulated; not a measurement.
{"series": "Responses to fields and strains: AlN with 8 B on cation sites, in a cell of 48 formula units, stress-free", "what_changes": "the dopants' arrangement", "about": "These values are gathered from the members' own records, and the series may have further members that aren't given here. A pair of members is compared in the methods that have both. The methods disagree on it if two put it in opposite orders, each by more than any stated margin, and it's otherwise too close to tell if one is within that margin. Signs are counted likewise. A percentage is null where the mean size is within the margin. Agreement between methods doesn't show that they're right.", "quantities": [{"quantity": "the wurtzite phase's static permittivity along c", "methods_and_checks": ["DFT, for one domain at 0 K, from structures that the learned potential PET-MAD proposed. Each functional has its own relaxations. Against measurements, the static permittivity of stress-free cells in r²SCAN+rVV10 had errors of −35 to +15% (9 values) in AlN and its alloys."], "members": [{"member": "in quasi-random arrangement 1", "r²SCAN+rVV10": 10.05, "r²SCAN": 10.12, "PBEsol": 10.5, "LDA": 10.17, "HSE06": 9.84}, {"member": "in quasi-random arrangement 2", "r²SCAN+rVV10": 9.92, "r²SCAN": 10.0, "PBEsol": 10.37, "LDA": 10.05, "HSE06": 9.71}, {"member": "in quasi-random arrangement 3", "r²SCAN+rVV10": 9.79, "r²SCAN": 9.84, "PBEsol": 10.33, "LDA": 10.03, "HSE06": 9.65}, {"member": "in quasi-random arrangement 4", "r²SCAN+rVV10": 10.01, "r²SCAN": 10.06, "PBEsol": 10.49, "LDA": 10.17, "HSE06": 9.82}, {"member": "filling adjacent basal planes in turn", "r²SCAN+rVV10": 9.44, "r²SCAN": 9.46, "PBEsol": 10.14, "LDA": 9.88, "HSE06": 9.4}, {"member": "confined to every second basal plane", "r²SCAN+rVV10": 9.55, "r²SCAN": 9.56, "PBEsol": 10.18, "LDA": 9.91, "HSE06": 9.46}, {"member": "filling whole columns along c", "r²SCAN+rVV10": 9.72, "r²SCAN": 9.75, "PBEsol": 10.3, "LDA": 10.0, "HSE06": 9.61}], "agreement": {"margin": 0.05, "all methods": {"on_each_member's_sign": {"agree": 7, "disagree": 0}, "on_each_pair's_order": {"agree": 16, "disagree": 0, "too_close_to_tell": 5}}, "r²SCAN against r²SCAN+rVV10": {"on_each_member's_sign": {"agree": 7, "disagree": 0}, "on_each_pair's_order": {"agree": 20, "disagree": 0, "too_close_to_tell": 1}, "mean_difference": 0.0443, "mean_absolute_difference_as_percent_of_the_mean_size": 0.5, "mean_absolute_difference_in_changes_between_members_as_percent_of_their_mean_size": 11.2}, "PBEsol against r²SCAN+rVV10": {"on_each_member's_sign": {"agree": 7, "disagree": 0}, "on_each_pair's_order": {"agree": 17, "disagree": 0, "too_close_to_tell": 4}, "mean_difference": 0.547, "mean_absolute_difference_as_percent_of_the_mean_size": 5.6, "mean_absolute_difference_in_changes_between_members_as_percent_of_their_mean_size": 41.0}, "LDA against r²SCAN+rVV10": {"on_each_member's_sign": {"agree": 7, "disagree": 0}, "on_each_pair's_order": {"agree": 16, "disagree": 0, "too_close_to_tell": 5}, "mean_difference": 0.247, "mean_absolute_difference_as_percent_of_the_mean_size": 2.5, "mean_absolute_difference_in_changes_between_members_as_percent_of_their_mean_size": 52.2}, "HSE06 against r²SCAN+rVV10": {"on_each_member's_sign": {"agree": 7, "disagree": 0}, "on_each_pair's_order": {"agree": 19, "disagree": 0, "too_close_to_tell": 2}, "mean_difference": -0.141, "mean_absolute_difference_as_percent_of_the_mean_size": 1.4, "mean_absolute_difference_in_changes_between_members_as_percent_of_their_mean_size": 28.1}}}, {"quantity": "the wurtzite phase's e33, in C/m²", "methods_and_checks": ["DFT, for one domain at 0 K, from structures that the learned potential PET-MAD proposed. Each functional has its own relaxations. Against measurements, the constants e of stress-free cells in r²SCAN+rVV10 had errors of −13 to +24% (14 values) in AlN and its alloys."], "members": [{"member": "in quasi-random arrangement 1", "r²SCAN+rVV10": 1.18, "r²SCAN": 1.11, "PBEsol": 1.37, "LDA": 1.45, "HSE06": 1.29}, {"member": "in quasi-random arrangement 2", "r²SCAN+rVV10": 1.32, "r²SCAN": 1.3, "PBEsol": 1.46, "LDA": 1.53, "HSE06": 1.39}, {"member": "in quasi-random arrangement 3", "r²SCAN+rVV10": 1.43, "r²SCAN": 1.38, "PBEsol": 1.56, "LDA": 1.62, "HSE06": 1.49}, {"member": "in quasi-random arrangement 4", "r²SCAN+rVV10": 1.27, "r²SCAN": 1.21, "PBEsol": 1.43, "LDA": 1.51, "HSE06": 1.35}, {"member": "filling adjacent basal planes in turn", "r²SCAN+rVV10": 1.59, "r²SCAN": 1.55, "PBEsol": 1.69, "LDA": 1.74, "HSE06": 1.63}, {"member": "confined to every second basal plane", "r²SCAN+rVV10": 1.54, "r²SCAN": 1.5, "PBEsol": 1.64, "LDA": 1.7, "HSE06": 1.59}, {"member": "filling whole columns along c", "r²SCAN+rVV10": 1.42, "r²SCAN": 1.36, "PBEsol": 1.61, "LDA": 1.68, "HSE06": 1.52}], "agreement": {"margin": 0.015, "all methods": {"on_each_member's_sign": {"agree": 7, "disagree": 0}, "on_each_pair's_order": {"agree": 20, "disagree": 1}}, "r²SCAN against r²SCAN+rVV10": {"on_each_member's_sign": {"agree": 7, "disagree": 0}, "on_each_pair's_order": {"agree": 20, "disagree": 0, "too_close_to_tell": 1}, "mean_difference": -0.0486, "mean_absolute_difference_as_percent_of_the_mean_size": 3.5, "mean_absolute_difference_in_changes_between_members_as_percent_of_their_mean_size": 11.2}, "PBEsol against r²SCAN+rVV10": {"on_each_member's_sign": {"agree": 7, "disagree": 0}, "on_each_pair's_order": {"agree": 20, "disagree": 0, "too_close_to_tell": 1}, "mean_difference": 0.144, "mean_absolute_difference_as_percent_of_the_mean_size": 10.4, "mean_absolute_difference_in_changes_between_members_as_percent_of_their_mean_size": 25.5}, "LDA against r²SCAN+rVV10": {"on_each_member's_sign": {"agree": 7, "disagree": 0}, "on_each_pair's_order": {"agree": 20, "disagree": 0, "too_close_to_tell": 1}, "mean_difference": 0.211, "mean_absolute_difference_as_percent_of_the_mean_size": 15.2, "mean_absolute_difference_in_changes_between_members_as_percent_of_their_mean_size": 32.4}, "HSE06 against r²SCAN+rVV10": {"on_each_member's_sign": {"agree": 7, "disagree": 0}, "on_each_pair's_order": {"agree": 20, "disagree": 0, "too_close_to_tell": 1}, "mean_difference": 0.0729, "mean_absolute_difference_as_percent_of_the_mean_size": 5.2, "mean_absolute_difference_in_changes_between_members_as_percent_of_their_mean_size": 17.6}}}, {"quantity": "the wurtzite phase's d33 with its plane clamped, in pm/V", "methods_and_checks": ["DFT, for one domain at 0 K, from structures that the learned potential PET-MAD proposed. Each functional has its own relaxations. Against measurements, the constants d of stress-free cells in r²SCAN+rVV10 had errors of −22 to +28% (9 values) in AlN and its alloys."], "members": [{"member": "in quasi-random arrangement 1", "r²SCAN+rVV10": 2.92, "r²SCAN": 2.76, "PBEsol": 3.61, "LDA": 3.64, "HSE06": 3.17}, {"member": "in quasi-random arrangement 2", "r²SCAN+rVV10": 3.19, "r²SCAN": 3.2, "PBEsol": 3.78, "LDA": 3.77, "HSE06": 3.36}, {"member": "in quasi-random arrangement 3", "r²SCAN+rVV10": 3.49, "r²SCAN": 3.39, "PBEsol": 4.08, "LDA": 4.06, "HSE06": 3.64}, {"member": "in quasi-random arrangement 4", "r²SCAN+rVV10": 3.11, "r²SCAN": 2.99, "PBEsol": 3.74, "LDA": 3.75, "HSE06": 3.31}, {"member": "filling adjacent basal planes in turn", "r²SCAN+rVV10": 3.99, "r²SCAN": 3.91, "PBEsol": 4.57, "LDA": 4.5, "HSE06": 4.13}, {"member": "confined to every second basal plane", "r²SCAN+rVV10": 3.75, "r²SCAN": 3.66, "PBEsol": 4.29, "LDA": 4.24, "HSE06": 3.87}, {"member": "filling whole columns along c", "r²SCAN+rVV10": 3.66, "r²SCAN": 3.52, "PBEsol": 4.43, "LDA": 4.41, "HSE06": 3.89}], "agreement": {"margin": 0.05, "all methods": {"on_each_member's_sign": {"agree": 7, "disagree": 0}, "on_each_pair's_order": {"agree": 19, "disagree": 1, "too_close_to_tell": 1}}, "r²SCAN against r²SCAN+rVV10": {"on_each_member's_sign": {"agree": 7, "disagree": 0}, "on_each_pair's_order": {"agree": 21, "disagree": 0}, "mean_difference": -0.0971, "mean_absolute_difference_as_percent_of_the_mean_size": 2.9, "mean_absolute_difference_in_changes_between_members_as_percent_of_their_mean_size": 13.3}, "PBEsol against r²SCAN+rVV10": {"on_each_member's_sign": {"agree": 7, "disagree": 0}, "on_each_pair's_order": {"agree": 19, "disagree": 1, "too_close_to_tell": 1}, "mean_difference": 0.627, "mean_absolute_difference_as_percent_of_the_mean_size": 18.2, "mean_absolute_difference_in_changes_between_members_as_percent_of_their_mean_size": 19.2}, "LDA against r²SCAN+rVV10": {"on_each_member's_sign": {"agree": 7, "disagree": 0}, "on_each_pair's_order": {"agree": 19, "disagree": 1, "too_close_to_tell": 1}, "mean_difference": 0.609, "mean_absolute_difference_as_percent_of_the_mean_size": 17.7, "mean_absolute_difference_in_changes_between_members_as_percent_of_their_mean_size": 25.6}, "HSE06 against r²SCAN+rVV10": {"on_each_member's_sign": {"agree": 7, "disagree": 0}, "on_each_pair's_order": {"agree": 19, "disagree": 0, "too_close_to_tell": 2}, "mean_difference": 0.18, "mean_absolute_difference_as_percent_of_the_mean_size": 5.2, "mean_absolute_difference_in_changes_between_members_as_percent_of_their_mean_size": 12.5}}}, {"quantity": "the wurtzite phase's thickness coupling kt², in %", "methods_and_checks": ["DFT, for one domain at 0 K, from structures that the learned potential PET-MAD proposed. Each functional has its own relaxations. Against measurements, the coupling of stress-free cells in r²SCAN+rVV10 had errors of −4 to +94% (7 values) in AlN and its alloys."], "members": [{"member": "in quasi-random arrangement 1", "r²SCAN+rVV10": 3.7, "r²SCAN": 3.3, "PBEsol": 5.1, "LDA": 5.5, "HSE06": 4.5}, {"member": "in quasi-random arrangement 2", "r²SCAN+rVV10": 4.6, "r²SCAN": 4.5, "PBEsol": 5.7, "LDA": 6.1, "HSE06": 5.2}, {"member": "in quasi-random arrangement 3", "r²SCAN+rVV10": 5.4, "r²SCAN": 5.1, "PBEsol": 6.5, "LDA": 6.9, "HSE06": 5.9}, {"member": "in quasi-random arrangement 4", "r²SCAN+rVV10": 4.3, "r²SCAN": 3.9, "PBEsol": 5.5, "LDA": 5.9, "HSE06": 4.9}, {"member": "filling adjacent basal planes in turn", "r²SCAN+rVV10": 7.1, "r²SCAN": 6.8, "PBEsol": 7.9, "LDA": 8.2, "HSE06": 7.5}, {"member": "confined to every second basal plane", "r²SCAN+rVV10": 6.4, "r²SCAN": 6.1, "PBEsol": 7.3, "LDA": 7.6, "HSE06": 6.8}, {"member": "filling whole columns along c", "r²SCAN+rVV10": 5.7, "r²SCAN": 5.3, "PBEsol": 7.2, "LDA": 7.7, "HSE06": 6.5}], "agreement": {"margin": 0.15, "all methods": {"on_each_member's_sign": {"agree": 7, "disagree": 0}, "on_each_pair's_order": {"agree": 20, "disagree": 0, "too_close_to_tell": 1}}, "r²SCAN against r²SCAN+rVV10": {"on_each_member's_sign": {"agree": 7, "disagree": 0}, "on_each_pair's_order": {"agree": 21, "disagree": 0}, "mean_difference": -0.314, "mean_absolute_difference_as_percent_of_the_mean_size": 5.9, "mean_absolute_difference_in_changes_between_members_as_percent_of_their_mean_size": 7.7}, "PBEsol against r²SCAN+rVV10": {"on_each_member's_sign": {"agree": 7, "disagree": 0}, "on_each_pair's_order": {"agree": 20, "disagree": 0, "too_close_to_tell": 1}, "mean_difference": 1.14, "mean_absolute_difference_as_percent_of_the_mean_size": 21.5, "mean_absolute_difference_in_changes_between_members_as_percent_of_their_mean_size": 20.6}, "LDA against r²SCAN+rVV10": {"on_each_member's_sign": {"agree": 7, "disagree": 0}, "on_each_pair's_order": {"agree": 20, "disagree": 0, "too_close_to_tell": 1}, "mean_difference": 1.53, "mean_absolute_difference_as_percent_of_the_mean_size": 28.8, "mean_absolute_difference_in_changes_between_members_as_percent_of_their_mean_size": 25.8}, "HSE06 against r²SCAN+rVV10": {"on_each_member's_sign": {"agree": 7, "disagree": 0}, "on_each_pair's_order": {"agree": 21, "disagree": 0}, "mean_difference": 0.586, "mean_absolute_difference_as_percent_of_the_mean_size": 11.0, "mean_absolute_difference_in_changes_between_members_as_percent_of_their_mean_size": 13.5}}}, {"quantity": "the wurtzite phase's C33, in GPa", "methods_and_checks": ["DFT, for one domain at 0 K, from structures that the learned potential PET-MAD proposed. Each functional has its own relaxations. Against measurements, the stiffness of stress-free cells in r²SCAN+rVV10 had errors of −16 to +14% (19 values) in AlN and its alloys."], "members": [{"member": "in quasi-random arrangement 1", "r²SCAN+rVV10": 404.0, "r²SCAN": 401.0, "PBEsol": 380.0, "LDA": 399.0, "HSE06": 407.0}, {"member": "in quasi-random arrangement 2", "r²SCAN+rVV10": 413.0, "r²SCAN": 406.0, "PBEsol": 387.0, "LDA": 406.0, "HSE06": 414.0}, {"member": "in quasi-random arrangement 3", "r²SCAN+rVV10": 409.0, "r²SCAN": 407.0, "PBEsol": 381.0, "LDA": 399.0, "HSE06": 408.0}, {"member": "in quasi-random arrangement 4", "r²SCAN+rVV10": 408.0, "r²SCAN": 406.0, "PBEsol": 383.0, "LDA": 402.0, "HSE06": 409.0}, {"member": "filling adjacent basal planes in turn", "r²SCAN+rVV10": 399.0, "r²SCAN": 398.0, "PBEsol": 369.0, "LDA": 387.0, "HSE06": 396.0}, {"member": "confined to every second basal plane", "r²SCAN+rVV10": 411.0, "r²SCAN": 410.0, "PBEsol": 383.0, "LDA": 401.0, "HSE06": 410.0}, {"member": "filling whole columns along c", "r²SCAN+rVV10": 388.0, "r²SCAN": 387.0, "PBEsol": 363.0, "LDA": 380.0, "HSE06": 389.0}], "agreement": {"margin": 1.5, "all methods": {"on_each_member's_sign": {"agree": 7, "disagree": 0}, "on_each_pair's_order": {"agree": 15, "disagree": 1, "too_close_to_tell": 5}}, "r²SCAN against r²SCAN+rVV10": {"on_each_member's_sign": {"agree": 7, "disagree": 0}, "on_each_pair's_order": {"agree": 17, "disagree": 1, "too_close_to_tell": 3}, "mean_difference": -2.43, "mean_absolute_difference_as_percent_of_the_mean_size": 0.6, "mean_absolute_difference_in_changes_between_members_as_percent_of_their_mean_size": 22.1}, "PBEsol against r²SCAN+rVV10": {"on_each_member's_sign": {"agree": 7, "disagree": 0}, "on_each_pair's_order": {"agree": 18, "disagree": 0, "too_close_to_tell": 3}, "mean_difference": -26.6, "mean_absolute_difference_as_percent_of_the_mean_size": 6.6, "mean_absolute_difference_in_changes_between_members_as_percent_of_their_mean_size": 26.0}, "LDA against r²SCAN+rVV10": {"on_each_member's_sign": {"agree": 7, "disagree": 0}, "on_each_pair's_order": {"agree": 18, "disagree": 0, "too_close_to_tell": 3}, "mean_difference": -8.29, "mean_absolute_difference_as_percent_of_the_mean_size": 2.0, "mean_absolute_difference_in_changes_between_members_as_percent_of_their_mean_size": 30.8}, "HSE06 against r²SCAN+rVV10": {"on_each_member's_sign": {"agree": 7, "disagree": 0}, "on_each_pair's_order": {"agree": 18, "disagree": 0, "too_close_to_tell": 3}, "mean_difference": 0.143, "mean_absolute_difference_as_percent_of_the_mean_size": 0.4, "mean_absolute_difference_in_changes_between_members_as_percent_of_their_mean_size": 23.1}}}]}